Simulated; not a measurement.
{"formula": "WPt2Ag", "space_group": "P4/mmm", "property": "Bader charges", "method": {"name": "r²SCAN, with Bader's analysis of the density", "program": "our DFT code", "known_error": "In our tests on over 100 crystals, our DFT code's and VASP's mean charges of an element differed by 0.01 e in the median, and by about 0.3 e at most, in perchlorates, where our DFT code's match a calculation with all the electrons."}, "notes": ["A Bader charge is not an oxidation state: in a salt it's usually smaller, and in an alloy it also counts how the atoms share the space.", "Our own script averages the atoms' charges, and gives any maximum of the density on a bond between two like atoms of a non-metal or metalloid to those atoms.", "Electrons between the atoms, as in an electride, count as an atom's unless the density has a maximum there.", "The values leave out spin–orbit coupling."], "structure": {"cell": {"a": 2.813, "c": 7.968}, "sites": [["W", "1a", 0, 0, 0], ["Pt", "2h", 0.5, 0.5, 0.2326], ["Ag", "1b", 0, 0, 0.5]], "relaxed_in": "r²SCAN", "starting_structure": "a calculated one from the Alexandria database"}, "values": {"mean_charges_e": {"W": 1.1, "Pt": -0.62, "Ag": 0.14}, "mean_basin_volumes_Å3": {"W": 12.8, "Pt": 17.4, "Ag": 15.3}}, "ground_state": {"method": "r²SCAN", "program": "our DFT code", "energy_above_hull_meV_per_atom": 48, "magnetic_order": "none"}, "run_times": {"this_property": ["Our DFT code, r²SCAN single point with Bader charges (4 atoms, 3,380 k-points): 22 s on 4 vCPUs (AMD EPYC)."]}}